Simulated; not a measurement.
{"formula": "Ba2PtCu3Sb4", "space_group": "P-4m2", "property": "Mössbauer parameters", "of": {"nucleus": "121Sb"}, "method": {"name": "r²SCAN", "program": "dft", "known_error": "In our tests its isomer shifts missed 16 measured ones by 0.5 mm/s on average, and its quadrupole couplings missed 83 measured ones of various elements, three of them Sb's, by 10% in the median."}, "notes": ["The parameters are for atoms at rest. Velocities are for the γ ray of 37.13 keV. The coupling is eQVzz, for the ground level's tabulated quadrupole moment Q of −543 mb (Stone, IAEA, INDC(NDS)-0833, 2021). A site's number counts its element's sites in the structure's order.", "The isomer shift is against InSb, from the density at the nucleus by a straight line that is fitted to the measured shifts of 16 sites. In our tests that line put InSb itself at +0.47 mm/s, and not at zero. How well it ranks similar crystals hasn't been tested.", "Spin–orbit coupling is left out, which can move the gradients at and beside Pt and Sb. In our tests it moved some heavy elements' by next to nothing, and Bi's in Bi₂Se₃ by over half."], "values": {"sites": {"Sb1": {"isomer_shift_mm_per_s": -1.13, "quadrupole_coupling_mm_per_s": 13.2, "Vzz_1e21_V_per_m2": -30.1, "asymmetry": 0, "Vzz_axis": "along c"}, "Sb2": {"isomer_shift_mm_per_s": -1.15, "quadrupole_coupling_mm_per_s": 12.04, "Vzz_1e21_V_per_m2": -27.5, "asymmetry": 0, "Vzz_axis": "along c"}, "Sb3": {"isomer_shift_mm_per_s": 1.28, "quadrupole_coupling_mm_per_s": 2.39, "Vzz_1e21_V_per_m2": -5.44, "asymmetry": 0.62, "Vzz_axis": "at right angles to c"}}, "mean_isomer_shift_mm_per_s": 0.07}, "structure": {"cell": {"a": 4.74, "c": 10.61}, "sites": [["Ba", "2g", 0, 0.5, 0.2422], ["Pt", "1a", 0, 0, 0], ["Cu", "1b", 0.5, 0.5, 0], ["Cu", "2g", 0, 0.5, 0.624], ["Sb", "1c", 0.5, 0.5, 0.5], ["Sb", "1d", 0, 0, 0.5], ["Sb", "2g", 0, 0.5, 0.8759]], "relaxed_in": "r²SCAN", "starting_structure": "a calculated one from the Alexandria database"}, "ground_state": {"method": "r²SCAN", "program": "dft", "energy_above_hull_meV_per_atom": 63, "magnetic_order": "none"}, "notes_on_the_results": {"notes": ["By Löwdin's projections, Sb1's valence shell holds 1.70 s and 3.60 p electrons, of which the p orbital along the axis of Vzz holds 1.39 electrons, and the two across it 1.10 each on average; Sb2's valence shell holds 1.70 s and 3.59 p electrons, of which the p orbital along the axis of Vzz holds 1.37 electrons, and the two across it 1.11 each on average; Sb3's valence shell holds 1.57 s and 3.73 p electrons, of which the p orbital along the axis of Vzz holds 1.29 electrons, and the two across it 1.22 each on average. These counts move charge from anions to cations, so they compare only between sites with like neighbours, and to about 0.03 electron. In our tests such counts followed large changes of a gradient, but not always those of about 10%. In a few test crystals an s electron was worth about −19 mm/s of shift, and a p electron +1."]}, "run_times": {"this_property": ["r²SCAN single point with electric field gradients (10 atoms, 1,620 k-points): 38 s on 16 vCPUs (AMD EPYC).", "r²SCAN single point with electric field gradients (10 atoms, 768 k-points): 69 s on 4 vCPUs (AMD EPYC).", "r²SCAN single point (10 atoms, 384 k-points): 55 s on 4 vCPUs (AMD EPYC).", "Together these used 18 vCPU-minutes."]}}